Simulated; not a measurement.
{"formula": "Ag2GaSbTe4", "space_group": "Fmm2", "property": "dielectric response", "method": {"name": "r²SCAN perturbation theory for the field, and r²SCAN+rVV10 finite displacements for the vibrations, at 0 K", "program": "dft", "known_error": "In our tests against measurements, in r²SCAN, electronic permittivities were typically 5% off (81 crystals)."}, "notes": ["HSE06, or a U, can also open a gap in a crystal that is really a metal, and an insulator's response then doesn't apply to it.", "The remaining notes are on the crystal's structure and ground state.", "r²SCAN+rVV10 puts Cu's and Ag's filled d levels too high, so such a compound's gap is typically 0.6 to 1.1 eV too narrow, and can close."], "values": {"static_permittivity": null, "electronic_permittivity": null, "ionic_permittivity": null, "refractive_index": null, "principal_refractive_indices": null, "birefringence": null, "reflectance_below_the_gap": null, "electronic_polarisability_Å3_per_formula_unit": null, "static_permittivity_tensor": null, "electronic_permittivity_tensor": null, "born_charges_e": null, "infrared_active_frequencies_cm-1": null, "permittivity_that_each_adds": null, "other_optical_frequencies_cm-1": null, "highest_polar_longitudinal_frequency_cm-1": null}, "structure": {"cell": {"a": 8.51, "b": 10.131, "c": 11.717}, "sites": [["Ag", "8b", 0.25, 0.25, 0], ["Ga", "4a", 0, 0, 0.2384], ["Sb", "4a", 0, 0, 0.7705], ["Te", "8c", 0, 0.221, 0.3489], ["Te", "8d", 0.2521, 0, 0.1025]], "relaxed_in": "r²SCAN+rVV10", "starting_structure": "a calculated one from the Alexandria database"}, "ground_state": {"method": "r²SCAN+rVV10", "program": "dft", "energy_above_hull_meV_per_atom": 99, "magnetic_order": "none"}, "notes_on_the_results": {"notes": ["No permittivity is given. In r²SCAN+rVV10 the crystal has no gap, so it screens a steady field completely.", "The crystal has no gap in r²SCAN+rVV10, and a separate run found one of 0.14 eV in HSE06. Band gap in HSE06, with spin–orbit coupling: none, or under 0.05 eV, against 0.14 eV without it."]}}